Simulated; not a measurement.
{"formula": "Cs2YbCl4", "space_group": "I4/mmm", "property": "refractive index and optical absorption", "method": {"name": "r²SCAN with spin–orbit coupling, by independent particles, with the shift that would give HSE06's gap without the coupling, and without excitons, local fields or phonons", "program": "dft", "known_error": "We have no test on compounds of ytterbium, and in our tests on 54 other crystals with direct gaps over 1.2 eV, it missed the refractive index measured below the gap by 3% on average."}, "notes": ["Each transition is smeared by 0.1 eV, which limits how well an onset is placed.", "HSE06 puts ytterbium's filled 4f levels too high, so a gap that starts from them is too narrow, and far too narrow with the coupling.", "The remaining notes are on the crystal's structure and ground state.", "r²SCAN binds trivalent Yb too weakly, by about 0.6 eV for each Yb atom beyond its usual error, and divalent YbCl₂ by 0.4, in our tests against measurement.", "r²SCAN puts ytterbium's filled 4f states too high, so the real gap may be much wider than r²SCAN's.", "The ground state's two gaps alone don't show whether spin–orbit coupling has inverted the bands.", "With spin–orbit coupling a gap in r²SCAN+rVV10 is usually too narrow, unless the bands are inverted, so it needn't be nearer the real one than the gap without."], "caution": "Some of these results are doubtful; see the notes after them.", "values": {"refractive_index_at_long_wavelengths": 1.66, "electronic_permittivity": 2.76, "refractive_index_at_589_nm": 1.72, "refractive_index_at_589_nm_by_polarisation": {"across c": 1.74, "along c": 1.68}, "birefringence_at_long_wavelengths": 0.029, "birefringence_at_589_nm": 0.058, "abbe_number": null, "onset_of_direct_absorption_at_1_per_μm_eV": 2.59, "onset_above_band_gap_eV": 0.28, "onset_of_direct_absorption_at_10_per_μm_eV": 3.5, "direct_absorption_at_589_nm_per_μm": 0, "efficiency_of_an_ideal_solar_cell_0.5_μm_thick_by_direct_absorption_percent": 10.6}, "structure": {"cell": {"a": 5.325, "c": 17.134}, "sites": [["Cs", "4e", 0, 0, 0.3571], ["Yb", "2a", 0, 0, 0], ["Cl", "4c", 0, 0.5, 0], ["Cl", "4e", 0, 0, 0.1585]], "relaxed_in": "r²SCAN+rVV10", "starting_structure": "a calculated one from the Materials Project"}, "ground_state": {"method": "r²SCAN+rVV10", "program": "dft", "energy_above_hull_meV_per_atom": 6, "magnetic_order": "none"}, "notes_on_the_results": {"notes": ["The shift to HSE06's gap, of 1.99 eV, is probably set by d or f levels. It would then be false for the other transitions, and this spectrum far from the real one.", "Every transition is moved up by 1.99 eV, which without the coupling would make the least direct gap 2.83 eV, as in HSE06. The coupling narrows r²SCAN's least direct gap by 0.52 eV, to 0.32 eV, which the shift makes 2.31 eV. It narrows r²SCAN's band gap by 0.52 eV, and the same change turns the 2.83 eV in HSE06 into 2.31 eV.", "Some polarisation reaches 1 per μm at 2.58 eV, and at 3.08 eV all of them do, a spread of 0.50 eV. By axis, it is first reached at 2.58 eV across c and 3.08 eV along c.", "Up to 9 eV, the mean ε₂, smoothed, has peaks of 1.0 at 3.6 eV and 0.52 at 4.9 eV.", "The mean index rises by 0.1010 from 656 to 486 nm, for an Abbe number of 7.1, which doesn't count, since the crystal absorbs at or near those wavelengths.", "Sunlight (AM1.5G) offers 8.8 mA/cm² above the band gap of 2.31 eV, of which a film 500 nm thick on a mirror, with no reflection at its front, absorbs 5.8. With only the radiative loss of a perfect absorber with that gap, a film's efficiency would be 10.6%. That is as uncertain as the absorption near the edge.", "Without the coupling, by the same functional and shift, absorption would reach 1 per μm at 3.15 eV, which is 0.32 eV above its band gap of 2.83 eV; the spread between polarisations would be 0.45 eV; the index at 589 nm would be 1.68; the Abbe number would be 20.0; a film's efficiency would be 3.4%.", "The shift exceeds the unshifted direct gap with the coupling, so the strength of the absorption near the edge is uncertain. r²SCAN misplaces the f levels of Yb, so the transitions from or to them are unreliable.", "HSE06's own gap with the coupling is 2.20 eV, where this spectrum takes 2.31."]}, "run_times": {"this_property": ["r²SCAN single point, 2 runs (7 atoms): 5 s (36 k-points) and 7 s (147 k-points) on 4 vCPUs (AMD EPYC).", "r²SCAN single point with band energies, 2 runs (7 atoms, 100 k-points): 7 s (bands at 3 k-points) and 13 s (bands at 60 k-points) on 4 vCPUs (AMD EPYC).", "HSE06 single point with band energies (7 atoms, 75 k-points, bands at 4 k-points): 70 s on 16 vCPUs (AMD EPYC).", "r²SCAN+SOC single point with band energies (7 atoms, 75 k-points, with a search for the band edges over many further k-points): 48 s on 16 vCPUs (AMD EPYC).", "r²SCAN+SOC single point with independent-particle optics (7 atoms, 147 k-points, 9,408-point k-mesh for the optics, 94 empty bands): 20 min on 32 vCPUs (AMD EPYC).", "r²SCAN single point with independent-particle optics (7 atoms, 147 k-points, 9,408-point k-mesh for the optics, 47 empty bands): 2.3 min on 16 vCPUs (AMD EPYC).", "r²SCAN single point with independent-particle optics (7 atoms, 147 k-points, 47 empty bands): 74 s on 4 vCPUs (AMD EPYC).", "Together these used 12 vCPU-hours."]}}